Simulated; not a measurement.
{"formula": "BaVSi2O7", "space_group": "I4/m", "property": "dielectric response", "method": {"name": "r²SCAN+U (U = 1 eV on V) finite displacements for the vibrations and the Born charges, by forces and Berry phases, and HSE06 perturbation theory for the electronic permittivity, at 0 K, in its magnetic order", "program": "dft", "known_error": "In our tests of this method on magnetic insulators in which HSE06 gave a value, most of them with a U, the electronic permittivity was typically 5% from the measured one (12 crystals, whose mean errors reached 10%), and the static one typically 7% (15, many measured at room temperature, whose mean errors reached 21%)."}, "notes": ["Perturbation theory here doesn't take r²SCAN with spin, so the electronic permittivity is HSE06's, on the same structure.", "The indices and the reflectance, at normal incidence, hold well below the gap and above the vibrations, and the polarisability is by Clausius and Mossotti's relation. A single permittivity is a mean over directions, and the single index and the reflectance follow from the mean electronic permittivity. The principal indices are listed lowest first, and the birefringence is their spread.", "Tensors have x along a and y in the plane of a and b, and a Born tensor is that of the atom at its site's listed position, with a row for each direction of the field. An element's sites are numbered in the structure's order.", "The listed frequencies are harmonic, at Γ and transverse, with each degenerate set given once. Stability away from Γ wasn't calculated.", "The remaining notes are on the crystal's structure and ground state.", "A real form can lie above another if it is made at high pressure or temperature. DFT can also misrank two forms, as r²SCAN puts rutile above anatase, and hcp Co above bcc.", "r²SCAN+U can choose the wrong magnetic order, or give one to a crystal that really has none.", "A U can give moments to a compound with one d electron that really has none, as it does the metal SrVO₃, and VO₂, whose ions really pair."], "caution": "Some of these results are doubtful; see the notes after them.", "structure": {"cell": {"a": 7.063, "c": 11.458}, "sites": [["Ba", "4d", 0, 0.5, 0.25], ["V", "4e", 0, 0, 0.1601], ["Si", "8h", 0.2586, 0.2918, 0], ["O", "4e", 0, 0, 0.3001], ["O", "8h", 0.2289, 0.5202, 0], ["O", "16i", 0.1623, 0.214, 0.1183]], "relaxed_in": "r²SCAN+U (U = 1 eV on V)", "starting_structure": "a calculated one from the Materials Project"}, "values": {"static_permittivity": 10.8, "electronic_permittivity": 3.04, "ionic_permittivity": 7.8, "refractive_index": 1.74, "principal_refractive_indices": [1.737, 1.737, 1.754], "birefringence": 0.017, "reflectance_below_the_gap": 0.073, "electronic_polarisability_Å3_per_formula_unit": 13.8, "static_permittivity_tensor": [[10.9, 0, 0], [0, 10.9, 0], [0, 0, 10.7]], "electronic_permittivity_tensor": [[3.02, 0, 0], [0, 3.02, 0], [0, 0, 3.08]], "born_charges_e": [{"site": "Ba", "mean": 2.72, "tensor": [[2.76, 0.05, 0], [-0.05, 2.76, 0], [0, 0, 2.64]]}, {"site": "V", "mean": 3.04, "tensor": [[3.14, -0.03, 0], [0.03, 3.14, 0], [0, 0, 2.86]]}, {"site": "Si", "mean": 3.65, "tensor": [[3.71, 0.11, 0], [0.22, 3.6, 0], [0, 0, 3.65]]}, {"site": "O1", "mean": -1.34, "tensor": [[-0.84, 0.01, 0], [-0.01, -0.84, 0], [0, 0, -2.33]]}, {"site": "O2", "mean": -2.07, "tensor": [[-1.31, -0.13, 0], [-0.16, -3.4, 0], [0, 0, -1.49]]}, {"site": "O3", "mean": -1.9, "tensor": [[-1.76, -0.49, 0.52], [-0.51, -2.07, 0.38], [0.46, 0.3, -1.87]]}], "infrared_active_frequencies_cm-1": [82, 85, 183, 213, 267, 271, 310, 368, 423, 475, 571, 659, 930, 990, 1055, 1120], "permittivity_that_each_adds": [3.54, 2.0, 0.02, 0.0, 0.0, 0.06, 0.04, 0.37, 0.54, 0.22, 0.18, 0.17, 0.29, 0.2, 0.03, 0.14], "other_optical_frequencies_cm-1": [23, 73, 81, 86, 100, 156, 170, 226, 238, 244, 289, 317, 386, 387, 389, 409, 433, 435, 481, 507, 583, 588, 786, 902, 956, 957, 979, 1044, 1075, 1110], "highest_polar_longitudinal_frequency_cm-1": 1179}, "measured": ["Measured on BaVSi2O7 (suzukiite): refractive index 1.739 (at 589 nm, single value)."], "ground_state": {"method": "r²SCAN+U", "program": "dft", "energy_above_hull_meV_per_atom": 10, "magnetic_order": "antiferromagnetic"}, "notes_on_the_results": {"notes": ["Of the 7.80 that the ions add to the mean permittivity, 3.54 comes from the vibration at 82 cm⁻¹ (kinetic energy 59% Ba and 25% O) and 2.00 from that at 85 cm⁻¹ (59% Ba, 25% O and 11% V). The polar vibrations' mean frequency, weighted by what each adds and taken over inverse squares, is 98 cm⁻¹.", "The lowest optical vibration's kinetic energy is 51% O, 38% Ba and 10% Si, and the highest one's 83% O and 16% Si.", "The lowest vibration at Γ, at 23 cm⁻¹, is too near zero to tell whether the crystal would distort.", "The structure's symmetry forbids piezoelectricity.", "For comparison, the crystal was relaxed again and calculated wholly in PBEsol, with a U of 2.4 eV on V. Its volume there is 0.7% smaller. That gives a mean electronic permittivity of 3.39 and a static one of 12.0, with the lowest vibration at 13 cm⁻¹. That relaxation, and any run in PBEsol with phonons or Berry phases, count in this record's times, but not in its values.", "The remaining notes are on the crystal's structure and ground state.", "The crystal lies 10 meV per atom above another structure of this formula, one from the Materials Project in space group Cmcm."]}, "run_times": {"this_property": ["r²SCAN+U finite-difference Γ-point phonons with their ground state (22 atoms, 4×4×4 k-mesh, spin-polarised): 20 min on 16 vCPUs (AMD EPYC).", "r²SCAN+U single point with Berry-phase polarisation, 5 runs (22 atoms, 4×4×4 k-mesh, spin-polarised): 71 to 75 s each on 4 vCPUs (AMD EPYC), summing to 6.0 min.", "r²SCAN+U single point with Berry-phase polarisation, 18 runs (22 atoms, 4×4×4 k-mesh, spin-polarised): 46 to 79 s each on 16 vCPUs, summing to 19 min.", "HSE06 single point (22 atoms, 16 k-points, spin-polarised): 87 s on 16 vCPUs (AMD EPYC).", "HSE06 DFPT permittivity and Born charges with their ground state (22 atoms, 16 k-points, spin-polarised): 9.4 min on 32 vCPUs (AMD EPYC).", "PBEsol+U single point, 5 runs (22 atoms, spin-polarised): from 6 s (16 k-points, light settings) to 58 s (128 k-points) on 4 vCPUs (AMD EPYC), summing to 94 s.", "PBEsol+U search for the lowest filling of the orbitals, 2 runs (22 atoms, 2×2×2 k-mesh, spin-polarised, light settings): 4 to 6 s each on 4 vCPUs (AMD EPYC).", "PBEsol+U relaxation (22 atoms, 32 k-points, spin-polarised, 7 steps): 14 s on 16 vCPUs (AMD EPYC).", "PBEsol+U single point with band energies, 2 runs (22 atoms, 128 k-points, spin-polarised): 24 s (bands at 31 k-points) and 27 s (bands at 53 k-points) on 16 vCPUs (AMD EPYC).", "PBEsol+U DFPT Γ-point phonons, permittivity and Born charges with their ground state (22 atoms, 4×4×4 k-mesh, 4×4×4 k-mesh for the field's response in a reduced basis, spin-polarised): 19 min on 16 vCPUs (AMD EPYC).", "Together these used 21 vCPU-hours."]}}